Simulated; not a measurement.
{"formula": "Ba4CaMo3O12", "space_group": "Immm", "property": "electric field gradients and quadrupole couplings", "method": {"name": "r²SCAN+U (U = 2.7 eV on Mo)", "program": "dft", "known_error": "In our tests on 74 crystals, none a known magnet or with a U, 83 quadrupole couplings lay typically 10% from the measured ones, but small ones can be far off, and in four salts with nearly degenerate d orbitals Fe's Mössbauer splittings were mostly 1.6 to 3 times too large."}, "notes": ["The gradients are for atoms at rest. Vzz is the tensor's principal value of largest size. A coupling is the size of eQVzz/h, for the isotope's tabulated quadrupole moment Q (Stone, IAEA, INDC(NDS)-0833, 2021). A site's number counts its element's sites in the structure's order.", "The gradients are those of the magnetic state, whose order, uneven filling of the orbitals or slight distortion can give a site a gradient or an asymmetry that the structure's symmetry forbids. Where it makes a site's atoms differ, the largest is given. An NQR line leaves out the hyperfine field of that order, which would split it.", "The remaining notes are on the crystal's structure and ground state.", "The gap in r²SCAN+U may be too narrow, but a U on Mo or W can also open a gap in a crystal that is really a metal.", "r²SCAN+U can choose the wrong magnetic order, or give one to a crystal that really has none.", "With a U, an order of the d orbitals can distort a crystal far more than it really does."], "caution": "Some of these results are doubtful; see the notes after them.", "values": {"sites": {"Ba": {"Vzz_1e21_V_per_m2": 4.39, "asymmetry": 0.52, "isotope": "137Ba", "quadrupole_coupling_size_MHz": 25.0, "highest_NQR_line_MHz": 13.1}, "Ca": {"Vzz_1e21_V_per_m2": -2.47, "asymmetry": 0.5, "isotope": "43Ca", "quadrupole_coupling_size_MHz": 2.44, "highest_NQR_line_MHz": 0.509}, "Mo1": {"Vzz_1e21_V_per_m2": -11.0, "asymmetry": 0.98, "isotope": "95Mo", "quadrupole_coupling_size_MHz": 5.87, "highest_NQR_line_MHz": 1.56}, "Mo2": {"Vzz_1e21_V_per_m2": 16.6, "asymmetry": 0.75, "isotope": "95Mo", "quadrupole_coupling_size_MHz": 8.82, "highest_NQR_line_MHz": 2.43}, "Mo3": {"Vzz_1e21_V_per_m2": -11.8, "asymmetry": 0.32, "isotope": "95Mo", "quadrupole_coupling_size_MHz": 6.29, "highest_NQR_line_MHz": 1.85}, "O1": {"Vzz_1e21_V_per_m2": -2.59, "asymmetry": 0.45, "Vzz_axis": "along a (towards a neighbouring Mo)", "isotope": "17O", "quadrupole_coupling_size_MHz": 1.6, "highest_NQR_line_MHz": 0.464}, "O2": {"Vzz_1e21_V_per_m2": 5.61, "asymmetry": 0.06, "Vzz_axis": "along a (towards a neighbouring Mo)", "isotope": "17O", "quadrupole_coupling_size_MHz": 3.47, "highest_NQR_line_MHz": 1.04}, "O3": {"Vzz_1e21_V_per_m2": -2.22, "asymmetry": 0.16, "Vzz_axis": "along b (towards a neighbouring Mo)", "isotope": "17O", "quadrupole_coupling_size_MHz": 1.37, "highest_NQR_line_MHz": 0.41}, "O4": {"Vzz_1e21_V_per_m2": 5.98, "asymmetry": 0.24, "Vzz_axis": "along b (towards a neighbouring Mo)", "isotope": "17O", "quadrupole_coupling_size_MHz": 3.7, "highest_NQR_line_MHz": 1.1}, "O5": {"Vzz_1e21_V_per_m2": 2.57, "asymmetry": 0.56, "Vzz_axis": "along a", "isotope": "17O", "quadrupole_coupling_size_MHz": 1.59, "highest_NQR_line_MHz": 0.452}, "O6": {"Vzz_1e21_V_per_m2": 6.81, "asymmetry": 0.0, "Vzz_axis": "along c (towards a neighbouring Mo)", "isotope": "17O", "quadrupole_coupling_size_MHz": 4.22, "highest_NQR_line_MHz": 1.27}}}, "structure": {"cell": {"a": 8.214, "b": 8.302, "c": 8.314}, "sites": [["Ba", "8k", 0.25, 0.25, 0.25], ["Ca", "2a", 0, 0, 0], ["Mo", "2b", 0, 0.5, 0.5], ["Mo", "2c", 0.5, 0.5, 0], ["Mo", "2d", 0.5, 0, 0.5], ["O", "4e", 0.2728, 0, 0], ["O", "4f", 0.2485, 0.5, 0], ["O", "4g", 0, 0.2742, 0], ["O", "4h", 0, 0.2563, 0.5], ["O", "4i", 0, 0, 0.2649], ["O", "4j", 0.5, 0, 0.2513]], "relaxed_in": "r²SCAN+U (U = 2.7 eV on Mo)", "starting_structure": "a calculated one from the Alexandria database"}, "ground_state": {"method": "r²SCAN+U", "program": "dft", "energy_above_hull_meV_per_atom": 18, "magnetic_order": "antiferromagnetic"}, "notes_on_the_results": {"notes": ["By Löwdin's projections, O2's p orbital along the axis of Vzz holds 1.57 electrons, and the two across it 1.70 each on average; O4's p orbital along the axis of Vzz holds 1.57 electrons, and the two across it 1.71 each on average; O6's p orbital along the axis of Vzz holds 1.56 electrons, and the two across it 1.71 each on average. These counts move charge from anions to cations, so they compare only between sites with like neighbours, and to about 0.03 electron. In our tests an imbalance of under 0.2 electron followed the gradient poorly.", "Where the asymmetry is near 1, Vzz's sign and axis say little.", "The remaining notes are on the crystal's structure and ground state.", "The crystal's structure is within 0.1 Å of space group I4/mmm.", "The crystal's relaxation began in space group Im-3m with 20 atoms in the primitive cell, and didn't keep that symmetry.", "The electrons with a U may settle in several states, and this is the lowest that a search found in this cell."]}, "run_times": {"this_property": ["r²SCAN+U single point with electric field gradients (40 atoms, 96 k-points, spin-polarised): 46 s on 16 vCPUs (AMD EPYC).", "r²SCAN+U single point (40 atoms, 96 k-points, spin-polarised): 71 s on 16 vCPUs (Intel Xeon).", "Together these used 31 vCPU-minutes."]}}